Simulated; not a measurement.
{"material": "amorphous SiO₂/largely crystalline HfO₂ with an oxide layer of 75% Pm and 25% Eu", "family": "dipole layers between amorphous silica and largely crystalline hafnia", "design": {"dopant": "Eu", "codopant": "Pm", "share": 75}, "added_cations_1e14_per_cm2": {"Eu": 1.81, "Pm": 5.44}, "method": "Learned potentials made this structure. NEP89 quenched the two films, and PET-MAD relaxed them, and then, with every mass set to 25 u, melted the middle of the stack at 5000 K, held it at 3200 K for 4.5 ps, cooled it to 1400 K in 9 ps and then to 100 K, and relaxed it. r²SCAN in VASP at 420 eV (PAW, Γ point, dipole correction) then relaxed it for up to 12 steps, towards 0.12 eV/Å. Atoms tagged 0 stayed where the potentials put them, and those tagged 2 moved as one body. A threshold shift is the vacuum step of a blank, which is the same stack with a layer of HfO₂, less this stack's. The learned potential is poor for open 4f shells, so it melted Y in place of Eu, and only the DFT relaxation tells the two apart. There Eu is trivalent, with its 4f electrons held in the core, so their levels are left out of the gap. The learned potential is poor for open 4f shells, so it melted La in place of Pm, and only the DFT relaxation tells the two apart. There Pm is trivalent, with its 4f electrons held in the core, so their levels are left out of the gap. Our DFT code has no PAW file of Eu, Gd or Yb with 4f in the core, so VASP calculated these cells. The undoped ones are our DFT code's.", "check_against_measurements": "This method missed its check: for six elements, differences between mean shifts were 0.32 V off, where 0.25 was allowed and predicting no change gives 0.44. That supports a large change's direction, and not its size. The other quantities are unchecked. No measured shift was compared for Eu. No measured shift was compared for Pm.", "limits": "There is no silicon channel, gate metal or fixed charge, and the layer was put at the interface by hand. The potentials have no explicit long-range electrostatics. PET-MAD's energies favour large dipoles more than r²SCAN's do, so it probably exaggerates differences between layers. The slab's free faces can set its gap. The melt's height is fixed by an assumed volume for each oxide, which the added thickness mostly repeats.", "note": "This is one small glass. Its step scatters from glass to glass by 0.6 to 1.2 V, depending on the layer, so only the mean of many is a prediction. A state's shares are of its weight inside VASP's PAW spheres, and another division would give other shares.", "caution": "Some of these results are doubtful; see the notes after them.", "zero_of_the_shifts": "The blank only adds HfO₂ to HfO₂, which should shift nothing, yet its vacuum step lies 0.26 ± 0.05 V from that of the stack with no layer, for an unknown cause. So the zero of these shifts is unsure by about that much, and those from the blank were mostly more negative than the measured ones.", "threshold_shift_of_all_cells_V": {"mean": -0.5, "standard_error": 0.063, "cells": 128, "mean_from_the_stack_with_no_layer": -0.236}, "r2SCAN": {"vacuum_step_hafnia_less_silica_eV": 0.323, "slab_gap_eV": 3.869, "highest_filled_state_shares": {"O": 0.89, "Si": 0.0, "Hf": 0.07, "Pm": 0.03, "Eu": 0.02}, "lowest_empty_state_shares": {"O": 0.54, "Si": 0.37, "Hf": 0.0, "Pm": 0.08, "Eu": 0.0}, "threshold_shift_V": -1.33, "largest_force_left_eV_per_angstrom": 0.249, "dopants": {"Eu": {"effective_coordination_number": 5.24, "oxygen_bond_angstrom": 2.28, "share_of_its_oxygens_on_Si": 0.27, "share_of_its_oxygens_on_Hf": 0.73}, "Pm": {"effective_coordination_number": 5.31, "oxygen_bond_angstrom": 2.354, "share_of_its_oxygens_on_Si": 0.43, "share_of_its_oxygens_on_Hf": 0.61}}, "Si_O_Si_bridges": 42, "oxygens_on_one_Si": 12, "O_O_bonds": 0}, "structure_from_the_learned_potentials": {"cell_angstrom": [10.5, 10.5, 29.0], "elements": "O Si O Si O O O O O O Si O Si O O O O Si O Si O O O Si O O Si O O O O Si Si Si O O Si O Si O O O O O O O Si Si Si O Si O Si Si O Si O O O O Si O Si Si O O O O O O Si O O Hf O O Hf Hf Hf Hf O Hf O O Hf O Hf Hf Hf Hf O Hf O O O Hf O O Hf Hf O O O O O O O O O O O Hf Hf O O O O O Hf O Hf Hf O Hf Hf O O O Hf O O O O O O O Hf O O O O O O O O Pm Pm Eu Pm Pm O Pm O O O O O Eu O O Pm O O O", "tags": "01110011101001001010010001100110000011100011000111010000011110111111101121121222211212222111122112211222212212121121222121121112222112111112121111111111111111111111", "positions_angstrom": [[3.092, 1.121, 7.422], [7.607, 10.446, 10.403], [5.301, 5.559, 9.74], [6.274, 9.368, 13.174], [2.183, 6.984, 5.631], [3.866, 6.94, 7.672], [2.2, 2.116, 9.435], [10.012, 8.399, 9.442], [3.176, 6.813, 14.558], [9.058, 6.115, 8.34], [4.322, 7.025, 13.453], [5.565, 9.463, 7.264], [1.804, 0.98, 8.388], [0.883, 8.249, 16.222], [3.583, 2.873, 5.608], [0.832, 9.074, 6.27], [0.092, 6.147, 10.428], [8.568, 6.41, 6.83], [1.404, 10.239, 9.441], [7.041, 9.083, 7.825], [3.903, 4.361, 7.905], [6.943, 10.03, 11.799], [1.005, 6.893, 7.943], [4.42, 4.039, 6.391], [9.868, 6.897, 5.94], [7.336, 8.168, 13.626], [8.652, 2.048, 14.417], [9.535, 0.22, 5.261], [8.294, 2.97, 7.891], [9.508, 2.826, 10.425], [4.862, 8.502, 12.988], [8.001, 0.454, 5.794], [0.483, 0.132, 5.996], [3.167, 1.306, 5.817], [6.786, 10.088, 5.056], [8.024, 4.979, 6.207], [2.86, 5.234, 11.431], [7.051, 6.105, 11.943], [6.345, 5.003, 10.976], [7.524, 7.674, 7.072], [7.779, 2.079, 5.616], [0.487, 0.898, 7.443], [7.067, 9.241, 9.417], [10.288, 7.186, 13.069], [7.997, 10.326, 7.323], [5.934, 3.531, 6.598], [3.774, 6.914, 6.027], [8.155, 2.858, 9.53], [0.077, 9.657, 10.289], [3.998, 6.182, 12.099], [7.532, 3.424, 6.539], [3.134, 3.677, 11.357], [3.947, 5.738, 8.778], [5.308, 9.598, 5.667], [4.627, 8.132, 5.315], [0.841, 7.464, 6.419], [4.285, 0.281, 5.249], [7.194, 1.504, 9.884], [6.004, 0.126, 14.116], [9.219, 0.068, 10.355], [9.694, 3.156, 12.048], [4.343, 5.45, 5.563], [10.312, 6.868, 9.055], [7.164, 6.529, 13.571], [7.348, 4.196, 9.94], [1.56, 5.498, 12.376], [0.652, 9.626, 11.779], [2.754, 5.801, 9.863], [8.446, 2.392, 12.798], [1.712, 0.873, 5.185], [0.041, 6.006, 12.032], [4.447, 1.243, 11.634], [3.68, 3.074, 21.937], [6.342, 4.919, 18.563], [5.252, 9.731, 18.101], [8.881, 8.32, 23.892], [1.465, 8.306, 18.167], [10.178, 3.069, 23.52], [2.266, 8.322, 22.419], [4.93, 3.07, 23.521], [6.401, 10.07, 22.13], [3.755, 3.1, 19.731], [8.03, 8.309, 20.278], [8.93, 6.569, 21.934], [8.98, 10.239, 19.77], [8.88, 1.322, 23.892], [10.177, 6.569, 23.52], [10.179, 10.069, 23.521], [7.514, 1.32, 22.416], [1.144, 4.95, 18.368], [2.551, 8.248, 20.171], [8.353, 4.391, 16.08], [4.952, 4.813, 20.083], [8.93, 10.068, 21.934], [3.632, 8.323, 23.895], [6.487, 8.282, 18.749], [5.626, 6.23, 14.121], [3.631, 4.826, 23.896], [2.265, 4.823, 22.42], [3.81, 6.561, 19.813], [7.29, 2.624, 15.145], [0.822, 4.82, 23.942], [3.631, 1.323, 23.894], [8.881, 4.821, 23.892], [1.152, 6.572, 22.131], [2.698, 9.923, 18.175], [8.931, 3.07, 21.933], [6.074, 8.319, 23.94], [2.544, 1.273, 20.295], [6.403, 3.069, 22.131], [3.705, 2.852, 14.6], [4.929, 10.069, 23.521], [1.557, 2.534, 14.844], [0.121, 9.615, 18.863], [6.073, 1.319, 23.942], [0.253, 6.892, 19.015], [1.152, 3.07, 22.132], [1.152, 10.072, 22.132], [7.516, 4.82, 22.416], [6.498, 4.991, 16.506], [2.264, 1.321, 22.42], [9.059, 6.399, 19.84], [7.783, 9.919, 18.244], [7.514, 8.32, 22.417], [3.953, 10.052, 19.758], [9.753, 3.129, 15.016], [2.187, 3.21, 18.398], [3.68, 10.071, 21.936], [4.928, 6.569, 23.52], [6.401, 6.569, 22.129], [3.681, 6.573, 21.936], [7.66, 4.811, 20.291], [1.071, 1.409, 16.277], [0.823, 8.32, 23.944], [5.155, 8.318, 20.234], [4.923, 3.457, 17.953], [8.811, 3.035, 19.825], [10.041, 5.143, 16.942], [2.415, 4.968, 20.239], [0.823, 1.319, 23.944], [1.87, 4.369, 15.841], [6.073, 4.819, 23.942], [4.926, 1.382, 19.57], [7.652, 1.344, 20.273], [7.745, 6.582, 18.371], [4.6, 2.605, 9.946], [2.122, 1.133, 11.698], [1.329, 1.122, 18.361], [0.795, 6.249, 15.083], [4.195, 4.82, 15.949], [9.545, 4.748, 12.275], [0.285, 9.67, 14.285], [1.874, 0.698, 13.891], [9.065, 0.529, 14.614], [10.16, 4.542, 19.706], [5.738, 3.776, 11.821], [8.208, 5.734, 14.514], [5.416, 2.124, 13.424], [2.565, 6.408, 17.987], [10.029, 1.55, 19.443], [6.279, 1.248, 17.731], [0.589, 2.668, 12.689], [7.87, 3.373, 18.039], [5.21, 6.654, 18.262]]}, "structure_after_r2SCAN": {"cell_angstrom": [10.5, 10.5, 29.0], "elements": "O Si O Si O O O O O O Si O Si O O O O Si O Si O O O Si O O Si O O O O Si Si Si O O Si O Si O O O O O O O Si Si Si O Si O Si Si O Si O O O O Si O Si Si O O O O O O Si O O Hf O O Hf Hf Hf Hf O Hf O O Hf O Hf Hf Hf Hf O Hf O O O Hf O O Hf Hf O O O O O O O O O O O Hf Hf O O O O O Hf O Hf Hf O Hf Hf O O O Hf O O O O O O O Hf O O O O O O O O Pm Pm Eu Pm Pm O Pm O O O O O Eu O O Pm O O O", "tags": "01110011101001001010010001100110000011100011000111010000011110111111101121121222211212222111122112211222212212121121222121121112222112111112121111111111111111111111", "positions_angstrom": [[3.092, 1.121, 7.422], [7.558, 10.447, 10.408], [5.309, 5.583, 9.686], [6.1, 9.398, 13.092], [2.183, 6.984, 5.631], [3.866, 6.94, 7.672], [2.21, 2.156, 9.386], [10.113, 8.299, 9.615], [2.965, 6.949, 14.367], [9.058, 6.115, 8.34], [4.147, 7.098, 13.293], [5.565, 9.463, 7.264], [1.804, 0.98, 8.388], [0.584, 8.232, 15.88], [3.583, 2.873, 5.608], [0.832, 9.074, 6.27], [0.092, 5.895, 10.318], [8.568, 6.41, 6.83], [1.36, 10.275, 9.474], [7.041, 9.083, 7.825], [3.903, 4.361, 7.905], [6.82, 10.099, 11.773], [1.005, 6.893, 7.943], [4.42, 4.039, 6.391], [9.868, 6.897, 5.94], [7.153, 8.2, 13.532], [8.504, 1.852, 14.201], [9.535, 0.22, 5.261], [8.294, 2.97, 7.891], [9.528, 2.753, 10.311], [4.705, 8.537, 12.763], [8.001, 0.454, 5.794], [0.483, 0.132, 5.996], [3.167, 1.306, 5.817], [6.786, 10.088, 5.056], [8.024, 4.979, 6.207], [2.772, 5.134, 11.404], [6.949, 6.103, 11.87], [6.305, 4.973, 10.916], [7.524, 7.674, 7.072], [7.779, 2.079, 5.616], [0.487, 0.898, 7.443], [7.06, 9.224, 9.413], [10.126, 7.094, 12.818], [7.997, 10.326, 7.323], [5.934, 3.531, 6.598], [3.774, 6.914, 6.027], [8.126, 2.827, 9.505], [0.07, 9.644, 10.381], [3.873, 6.157, 11.999], [7.532, 3.424, 6.539], [3.082, 3.574, 11.385], [3.947, 5.738, 8.778], [5.308, 9.598, 5.667], [4.627, 8.132, 5.315], [0.841, 7.464, 6.419], [4.285, 0.281, 5.249], [7.16, 1.485, 9.822], [5.739, 0.084, 14.089], [9.177, -0.005, 10.381], [9.622, 3.022, 11.944], [4.343, 5.45, 5.563], [10.334, 6.804, 9.07], [6.988, 6.58, 13.47], [7.34, 4.173, 9.915], [1.452, 5.34, 12.339], [0.694, 9.75, 11.855], [2.722, 5.678, 9.822], [8.378, 2.193, 12.57], [1.712, 0.873, 5.185], [-0.049, 5.843, 11.911], [4.353, 1.166, 11.402], [3.296, 2.91, 21.447], [5.979, 4.714, 18.128], [4.92, 9.61, 17.678], [8.496, 8.157, 23.401], [1.122, 8.161, 17.839], [9.793, 2.906, 23.03], [1.882, 8.158, 21.929], [4.545, 2.906, 23.031], [6.017, 9.906, 21.639], [3.405, 2.934, 19.28], [7.634, 8.136, 19.785], [8.546, 6.405, 21.444], [8.59, 10.065, 19.305], [8.496, 1.159, 23.401], [9.793, 6.405, 23.029], [9.794, 9.905, 23.03], [7.13, 1.156, 21.926], [0.83, 4.805, 17.883], [2.189, 8.09, 19.728], [8.006, 4.217, 15.755], [4.587, 4.684, 19.641], [8.545, 9.905, 21.444], [3.247, 8.159, 23.405], [6.139, 8.116, 18.247], [5.438, 6.327, 14.015], [3.247, 4.663, 23.405], [1.881, 4.659, 21.93], [3.471, 6.394, 19.364], [7.087, 2.398, 14.856], [0.437, 4.656, 23.452], [3.247, 1.159, 23.404], [8.497, 4.658, 23.402], [0.768, 6.408, 21.64], [2.359, 9.753, 17.725], [8.547, 2.906, 21.443], [5.69, 8.155, 23.449], [2.17, 1.12, 19.834], [6.018, 2.906, 21.641], [3.497, 3.246, 14.52], [4.544, 9.905, 23.03], [1.515, 2.694, 14.552], [-0.229, 9.433, 18.516], [5.689, 1.156, 23.452], [-0.085, 6.711, 18.59], [0.768, 2.906, 21.642], [0.768, 9.908, 21.641], [7.131, 4.656, 21.926], [6.109, 4.751, 16.077], [1.88, 1.157, 21.93], [8.698, 6.21, 19.354], [7.439, 9.744, 17.764], [7.13, 8.157, 21.926], [3.616, 9.884, 19.301], [9.501, 3.042, 14.785], [1.86, 3.06, 17.939], [3.296, 9.907, 21.446], [4.544, 6.405, 23.03], [6.017, 6.406, 21.639], [3.296, 6.409, 21.445], [7.3, 4.643, 19.823], [0.909, 1.284, 15.736], [0.439, 8.156, 23.453], [4.79, 8.114, 19.72], [4.639, 3.216, 17.619], [8.478, 2.885, 19.383], [9.629, 5.063, 16.606], [2.051, 4.813, 19.763], [0.439, 1.155, 23.454], [1.484, 4.504, 15.657], [5.689, 4.655, 23.452], [4.553, 1.196, 19.216], [7.259, 1.186, 19.773], [7.378, 6.4, 17.902], [4.568, 2.642, 9.922], [2.097, 1.156, 11.521], [0.968, 0.972, 17.922], [0.203, 6.272, 14.879], [3.817, 5.195, 15.74], [9.447, 4.603, 12.208], [0.588, 9.97, 14.308], [2.35, 0.98, 13.694], [9.062, 0.374, 14.375], [9.806, 4.358, 19.2], [5.65, 3.738, 11.71], [8.055, 5.769, 14.371], [5.049, 2.103, 13.399], [2.253, 6.301, 17.57], [9.586, 1.365, 18.901], [5.984, 1.121, 17.498], [0.536, 2.555, 12.586], [7.522, 3.205, 17.621], [4.84, 6.45, 17.747]]}, "notes_on_the_results": {"known_limit": "Where our DFT code holds a lanthanide's 4f shell in the core, it uses pslibrary's PAW files with an added f projector. That projector was set by agreement with VASP, so a repeat in VASP isn't wholly independent. "}, "run_times": ["melt and quench of 2 cells with the learned potential PET-MAD, 64 runs (164 atoms): 1,916 to 7,999 s each on 4 vCPUs (AMD EPYC, Intel Xeon).", "r²SCAN relaxation in VASP, 128 runs (164 atoms): 861 to 7,116 s each on 16 vCPUs (AMD EPYC, Intel Xeon).", "HSE06 single point in VASP, 4 runs (164 atoms): 1,146 to 2,007 s each on 16 vCPUs (AMD EPYC)."]}